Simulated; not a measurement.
{"formula": "Mg4InSn", "space_group": "P4/mmm", "property": "orbital make-up of the electronic states", "method": {"name": "r²SCAN, with Löwdin's projections of the states", "program": "our DFT code", "known_error": "In our tests on 61 crystals, our DFT code and VASP agreed within 0.05 eV on a centre and 1 point on a share nine times in ten, but another choice of orbitals often changes a share by 10 to 60% of itself, and typically moves a centre by 0.1 eV, or by 0.3 for an early metal's d and 0.7 for a metal's p."}, "notes": ["Our DFT code projects the states on free atoms' orbitals, made orthogonal by Löwdin's method, and our own script averages over energy, so counts and shares are approximate.", "A shell's centre is the mean energy of the middle 80% of its filled states, over all its element's atoms, and its marks are the means around their 10% and 90% points. Its count includes its share of the bonds, so a formally empty shell has one too.", "Energies are from the Fermi level, and states are counted down to −17 eV. A shell may have gaps between its marks, so its centre is a mean and needn't be a level. Weight in a distant band can pull a mark far out, and the centre too.", "Densities of states are of both spins, and are converged to about 5%, except beside narrow peaks and in dips. Those at the Fermi level are averaged over about 0.1 eV, so beside a steep edge they take in its tail.", "The rest of the states lies in shells that aren't named, such as most elements' outer s, or in no orbital, as between the atoms. Most metals' empty p shells aren't projected on, so their neighbours' counts and shares take in part of that weight.", "These states are calculated without spin–orbit coupling, which would split In 5p and Sn 5p."], "structure": {"cell": {"a": 4.742, "c": 6.913}, "sites": [["Mg", "4i", 0, 0.5, 0.2496], ["In", "1a", 0, 0, 0], ["Sn", "1d", 0.5, 0.5, 0.5]], "relaxed_in": "r²SCAN", "starting_structure": "a calculated one from the Alexandria database"}, "values": {"filled_shells": {"In 5s": {"electrons_per_atom": 1.6, "centre_eV": -5.82, "lower_mark_eV": -6.8, "upper_mark_eV": -2.5}, "In 5p": {"electrons_per_atom": 3.9, "centre_eV": -1.78, "lower_mark_eV": -3.8, "upper_mark_eV": -0.4}, "Sn 5s": {"electrons_per_atom": 1.7, "centre_eV": -7.62, "lower_mark_eV": -8.5, "upper_mark_eV": -3.9}, "Sn 5p": {"electrons_per_atom": 4.5, "centre_eV": -2.22, "lower_mark_eV": -3.9, "upper_mark_eV": -0.7}}, "states_at_the_fermi_level_per_eV_per_atom": 0.28, "mean_states_per_eV_per_atom_in_ranges_from_the_fermi_level": {"−1.5 to 0 eV": 0.46, "−0.3 to 0 eV": 0.31, "0 to 0.3 eV": 0.28, "0 to 1.5 eV": 0.19}, "shares_at_the_fermi_level_percent": {"In 5p": 61, "Sn 5p": 24, "In 5s": 1, "Sn 5s": 1, "the rest": 13}, "states_at_the_fermi_level_per_eV_per_atom_of_its_element": {"In 5s": 0.023, "In 5p": 1.02, "Sn 5s": 0.009, "Sn 5p": 0.4}}, "ground_state": {"method": "r²SCAN", "program": "our DFT code", "energy_above_hull_meV_per_atom": 38, "magnetic_order": "none"}, "notes_on_the_results": {"notes": ["Within 1.5 eV of the Fermi level the density of states, per eV and atom and averaged over about 0.1 eV, is highest (0.59) at −1.15 eV. Within 1.5 eV of the Fermi level it is lowest (0.090) at +0.85 eV."]}, "run_times": {"this_property": ["Our DFT code, r²SCAN single point with density of states (6 atoms, 320 k-points, 1,960-point k-mesh for the density of states): 23 s on 4 vCPUs (AMD EPYC)."]}}